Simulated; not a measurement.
{"formula": "SiSe2", "space_group": "P2_1/c", "property": "point defect", "of": {"defect": "B on Si's site", "site": ["Si", "4e", 0.1616, 0.1543, 0.2789]}, "method": {"name": "DD-RSH-CAM supercell at one k-point, with the atoms held where r²SCAN+rVV10 left them after a search in PBEsol, and corrected for its size", "program": "VASP 6.6.1, with our DFT code for the band gap and the permittivities, and pydefect 0.10.1 for the correction", "known_error": "Four deep acceptors' levels were 0.4 to 1.2 eV deeper than measured."}, "notes": ["Only the nearest neighbours are listed, so longer bonds may be left out.", "The remaining notes are on the crystal's structure and ground state.", "A crystal with this formula and space group has been made, but this one began from another, predicted structure, and needn't have the same arrangement of atoms.", "The gap in r²SCAN+rVV10 is typically 20 to 30% too narrow, by our tests."], "structure": {"cell": {"a": 6.877, "b": 16.45, "c": 11.982, "beta": 90.69}, "sites": [["Si", "4e", 0.1616, 0.1543, 0.2789], ["Si", "4e", 0.1658, 0.5034, 0.2927], ["Si", "4e", 0.3355, 0.1507, 0.7227], ["Si", "4e", 0.336, 0.693, 0.2247], ["Se", "4e", 0.0888, 0.6707, 0.0996], ["Se", "4e", 0.1617, 0.0274, 0.2011], ["Se", "4e", 0.161, 0.2467, 0.1384], ["Se", "4e", 0.2236, 0.1119, 0.8938], ["Se", "4e", 0.281, 0.0347, 0.6219], ["Se", "4e", 0.3324, 0.6092, 0.3757], ["Se", "4e", 0.3379, 0.676, 0.7879], ["Se", "4e", 0.4177, 0.171, 0.3986]], "relaxed_in": "r²SCAN+rVV10", "starting_structure": "a guess, made by putting other elements into another crystal's structure, and relaxing or resizing it with learned potentials"}, "values": {"host_band_gap_eV": 3.77, "stable_charges": [0, -1], "further_charges_may_be_stable": true, "transition_levels": [{"charges": "0/-1", "above_valence_band_eV": 1.15, "below_conduction_band_eV": 2.61}]}, "ground_state": {"method": "r²SCAN+rVV10", "program": "our DFT code", "energy_above_hull_meV_per_atom": 0, "magnetic_order": "none"}, "notes_on_the_results": {"notes": ["Charges from +1 to −1 were calculated, in a supercell of 96 atoms whose images lie 13.7 Å apart. There, at one mean-value k-point, away from Γ, VASP relaxed ten defect structures with PBEsol, and then, with r²SCAN+rVV10, the best at each charge that the defect held. A relaxation stops, often at its first step in the second functional, once it is predicted to gain under 4 meV more in the first or 8 meV in the second, and that gain is counted. One that runs out of steps may have up to 50 meV left. The size correction (after Kumagai and Oba) uses a static permittivity of 4.4 to 8.0 by axis. Of three sites it is on the one that is lowest at a charge of −1, by 0.22 and 0.24 eV in PBEsol. Its other charges were started only there, and on another site its levels may differ. Of the four sites that Si has, only three were calculated.", "VASP then ran DD-RSH-CAM on three of the defect's structures and on the perfect cell, with the atoms held. Those are the states that were stable in r²SCAN or might become so, and the hybrid hasn't tested any other charge. The valence-band top is the perfect cell's highest level, moved by r²SCAN's step from its k-point to the true top, and the gap of 3.8 eV is DD-RSH-CAM's by our DFT code. DD-RSH-CAM's share of exact exchange falls from 100% at short range to 20% at long range, which is the inverse of the crystal's electronic permittivity, and is half way between at 0.4 Å.", "As the Fermi level rises through the gap, the defect's charge goes from 0 to −1. (0/−1) lies 1.15 eV above the valence-band top and 2.61 eV below the conduction-band bottom. No positive state was found to be stable in the gap (but no starting structure put a second hole into the first one's distortion).", "Counting from the valence-band top, the study from r²SCAN+rVV10's energies, in HSE06's gap of 3.1 eV, has (0/−1) at 1.07 eV. That puts (0/−1) 2.02 eV below HSE06's conduction-band bottom. That study's energy at a charge of 0 isn't plain r²SCAN's, whose self-interaction tends to spread a carrier. The trapped hole's energy is taken from its orbital, as calculated in the same structure without that carrier.", "At a charge of −1, it has 4 Se at 2.06 to 2.08 Å, where Si had 4 Se at 2.28 Å. At a charge of 0, with one unpaired electron and 84% of the atoms' spin on two Se, it has 4 Se at 2.04 to 2.10 Å, where Si had 4 Se at 2.28 Å.", "With self-interaction taken out, the study in r²SCAN traps a hole 1.07 eV from the valence-band top, at a charge of 0. Methods can differ by half an eV or more on such a carrier, even on one structure."]}, "run_times": {"this_property": ["Our DFT code, r²SCAN DFPT permittivity and Born charges with their ground state (48 atoms, 12 k-points, 24-point k-mesh for the density and further k-points of its own for the field's response): 9.1 min on 16 vCPUs (Intel Xeon).", "Our DFT code, RPA@r²SCAN dielectric matrix at one q-point with its ground state (48 atoms, 2 k-points, 5,654 empty bands, 100 eV screening cutoff): 27 min on 16 vCPUs (Intel Xeon).", "Our DFT code, DD-RSH-CAM single point (48 atoms, 4 k-points): 9.2 min on 32 vCPUs (Intel Xeon).", "Our DFT code, DD-RSH-CAM's screened stand-in single point with band energies (48 atoms, 4 k-points, bands at 1 k-point): 7.9 min on 32 vCPUs (Intel Xeon).", "Our DFT code, r²SCAN single point, 2 runs (48 atoms): 16 s (8 k-points) and 29 s (36 k-points) on 16 vCPUs (AMD EPYC).", "Our DFT code, r²SCAN single point with band energies, 3 runs (48 atoms): from 18 s (20 k-points, bands at 4 k-points) to 36 s (8 k-points, bands at 28 k-points) on 16 vCPUs (AMD EPYC), summing to 75 s.", "Our DFT code, HSE06 single point with band energies (48 atoms, 4 k-points, bands at 1 k-point): 6.7 min on 32 vCPUs (Intel Xeon).", "Our DFT code, r²SCAN DFPT Γ-point phonons, permittivity and Born charges with their ground state (48 atoms, 12 k-points, 24-point k-mesh for the density and further k-points of its own for the field's response): 7.5 min on 16 vCPUs (AMD EPYC).", "pydefect, finite-size charge corrections, 19 runs: 2 to 4 s each on 4 vCPUs, summing to 48 s.", "Its runs, timed or not, include those on the perfect crystal, and the semilocal search for the defect's structures."]}}